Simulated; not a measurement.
{"formula": "BiSbTe3", "space_group": "P2_1/m", "property": "orbital make-up of the electronic states", "method": {"name": "r²SCAN+rVV10, with Löwdin's projections of the states", "program": "our DFT code", "known_error": "In our tests on 61 crystals, our DFT code and VASP agreed within 0.05 eV on a centre and 1 point on a share nine times in ten, but another choice of orbitals often changes a share by 10 to 60% of itself, and typically moves a centre by 0.1 eV, or by 0.3 for an early metal's d and 0.7 for a metal's p."}, "notes": ["Our DFT code projects the states on free atoms' orbitals, made orthogonal by Löwdin's method, and our own script averages over energy, so counts and shares are approximate.", "A shell's centre is the mean energy of the middle 80% of its filled states, over all its element's atoms, and its marks are the means around their 10% and 90% points. Its count includes its share of the bonds, so a formally empty shell has one too.", "Energies are from the valence-band top, and states are counted down to −17 eV. A shell may have gaps between its marks, so its centre is a mean and needn't be a level. Weight in a distant band can pull a mark far out, and the centre too.", "The shares of the highest filled and the lowest empty state are means over any states that are degenerate with them. Those within 0.3 eV can differ, since a flatter band nearby can outweigh that state.", "The rest of the states lies in shells that aren't named, such as most elements' outer s, or in no orbital, as between the atoms.", "These states are calculated without spin–orbit coupling, which would split Bi 6p, Sb 5p and Te 5p, and could mix or swap the make-up of the band edges.", "The remaining notes are on the crystal's structure and ground state.", "The ground state's two gaps alone don't show whether spin–orbit coupling has inverted the bands.", "Without spin–orbit coupling, the gap in r²SCAN+rVV10 of a compound of Pb, Bi or Po can be far wider than the real one, as it is in PbTe and Bi₂Te₃.", "With spin–orbit coupling a gap in r²SCAN+rVV10 is usually too narrow, unless the bands are inverted, so it needn't be nearer the real one than the gap without."], "caution": "The crystal's structure or ground state is in some doubt; see the notes after the results.", "structure": {"cell": {"a": 7.435, "b": 4.305, "c": 11.295, "beta": 100.95}, "sites": [["Bi", "2e", 0.1388, 0.25, 0.1425], ["Sb", "2e", 0.2649, 0.25, 0.5002], ["Te", "2e", 0.5365, 0.25, 0.3373], ["Te", "2e", 0.7418, 0.25, 0.0193], ["Te", "2e", 0.9635, 0.25, 0.6655]], "relaxed_in": "r²SCAN+rVV10", "starting_structure": "a calculated one from the Alexandria database"}, "values": {"filled_shells": {"Bi 6s": {"electrons_per_atom": 2.0, "centre_eV": -10.92, "lower_mark_eV": -13.1, "upper_mark_eV": -4.8}, "Bi 6p": {"electrons_per_atom": 2.6, "centre_eV": null, "lower_mark_eV": null, "upper_mark_eV": -1.8}, "Sb 5s": {"electrons_per_atom": 1.9, "centre_eV": -8.73, "lower_mark_eV": -12.2, "upper_mark_eV": -1.6}, "Sb 5p": {"electrons_per_atom": 2.7, "centre_eV": null, "lower_mark_eV": null, "upper_mark_eV": -2.0}, "Te 5s": {"electrons_per_atom": 1.9, "centre_eV": -10.84, "lower_mark_eV": -12.5, "upper_mark_eV": -7.2}, "Te 5p": {"electrons_per_atom": 4.3, "centre_eV": -2.33, "lower_mark_eV": -5.2, "upper_mark_eV": -0.6}}, "shares_within_0.3_eV_of_the_valence_band_top_percent": {"Te 5p": 79, "Sb 5s": 12, "Bi 6s": 3, "Bi 6p": 2, "Sb 5p": 2, "the rest": 2}, "shares_within_0.3_eV_of_the_conduction_band_bottom_percent": {"Bi 6p": 37, "Sb 5p": 30, "Te 5p": 22, "Te 5s": 7, "the rest": 3}, "shares_of_the_highest_filled_state_percent": {"Te 5p": 77, "Sb 5s": 15, "Bi 6s": 5, "the rest": 2}, "shares_of_the_lowest_empty_state_percent": {"Bi 6p": 46, "Sb 5p": 27, "Te 5s": 14, "Te 5p": 9, "Bi 6s": 1, "the rest": 4}}, "ground_state": {"method": "r²SCAN+rVV10", "program": "our DFT code", "energy_above_hull_meV_per_atom": 40, "magnetic_order": "none"}, "notes_on_the_results": {"notes": ["Part of Bi 6p lies far down, among the s bands, which pull its lower mark down to −9.3 eV, and can pull its centre too, which comes out at −3.70 eV, so neither is given as a value.", "Part of Sb 5p lies far down, among the s bands, which pull its lower mark down to −9.3 eV, and can pull its centre too, which comes out at −3.86 eV, so neither is given as a value.", "The remaining notes are on the crystal's structure and ground state.", "Another structure of this formula, one from the Materials Project in space group R3m, lies 34 meV per atom below the crystal."]}, "run_times": {"this_property": ["Our DFT code, r²SCAN+rVV10 single point with density of states (10 atoms, 84 k-points, 520-point k-mesh for the density of states): 28 s on 16 vCPUs (AMD EPYC)."]}}